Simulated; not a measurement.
{"formula": "Ag2B2SeS3", "space_group": "C2", "property": "band gap under pressure", "method": {"name": "r²SCAN, from cells of slightly less and more volume with the shape and atoms relaxed, at 0 K", "program": "dft", "known_error": "In our tests of r²SCAN on nine mostly stiff crystals without moments, the gap's dE/d ln V was on average 1.0 eV from the measured one and its dE/dP 7 meV per GPa, though a soft crystal's error per GPa can be many times that."}, "notes": ["The remaining notes are on the crystal's structure and ground state.", "r²SCAN puts Cu's and Ag's filled d levels too high, so such a compound's gap is typically 0.6 to 1.1 eV too narrow, and can close."], "structure": {"cell": {"a": 10.075, "b": 5.472, "c": 5.699, "beta": 121.21}, "sites": [["Ag", "4c", 0.1391, 0, 0.8991], ["B", "4c", 0.1289, 0.463, 0.3893], ["Se", "2a", 0, 0.6348, 0], ["S", "2b", 0, 0.296, 0.5], ["S", "4c", 0.2593, 0.2235, 0.3529]], "relaxed_in": "r²SCAN", "starting_structure": "a guess, made by putting other elements into a known structure and scaling its cell"}, "values": {"gap_slope_with_pressure_meV_per_GPa": -35.6, "gap_slope_with_log_volume_eV": 3.11, "least_direct_gap_slope_with_log_volume_eV": 3.05, "hydrostatic_bulk_modulus_GPa": 87.3}, "ground_state": {"method": "r²SCAN", "program": "dft", "energy_above_hull_meV_per_atom": 83, "band_gap_eV": 2.17, "magnetic_order": "none"}, "notes_on_the_results": {"notes": ["With 2% less and more volume (steps of 0.02 in ln V), and the shape and atoms relaxed, the pressure changes by +1.78 and −1.71 GPa, which is a bulk modulus of 87.3 GPa. Each 1% of volume changes a by 0.62%, b by 0.21% and c by 0.17%, and the angles too.", "The r²SCAN gap changes by −62 meV when squeezed and by +62 meV when stretched, so dE/d ln V is 3.11 eV and dE/dP is −35.6 meV per GPa.", "The least direct gap changes by −63 meV when squeezed and by +59 meV when stretched, so its dE/d ln V is 3.05 eV and its dE/dP is −35.0 meV per GPa."]}, "run_times": {"this_property": ["r²SCAN relaxation in a fixed cell, 9 runs (8 atoms, 300 k-points): from 12 s (3 steps) to 31 s (6 steps) on 16 vCPUs, summing to 2.9 min.", "r²SCAN single point with band energies, 3 runs (8 atoms, 72 k-points, bands at 77 k-points): 9 to 10 s each on 4 vCPUs (AMD EPYC), summing to 29 s.", "Together these used 48 vCPU-minutes."]}}